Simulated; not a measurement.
{"formula": "RbAgUS3", "space_group": "Cmcm", "property": "magnetic ordering temperature, exchange couplings and magnons", "method": {"name": "r²SCAN+rVV10 fit to collinear orders' energies, with a classical Monte Carlo", "program": "The DFT code and UppASD 6.0.2", "known_error": "Our tests had too few crystals with such spins to give its error."}, "notes": ["The couplings are from the energies of collinear orders, with the relaxed crystal held. 12 runs were made, in cells of up to 24 atoms. The k-meshes have 32 to 81 points. The order's distortion, which is averaged out of the structure, is left out of these runs too. It lowers the calculated order, so the model can understate that order's stability and its ordering temperature.", "The Curie–Weiss temperature is much rougher than an ordering temperature, and can have the wrong sign where couplings compete.", "With the same couplings, quantum spins S would have mean-field and Curie–Weiss temperatures (S + 1)/S times as large as these classical ones.", "The remaining notes are on the crystal's structure and ground state.", "A partly filled 5f shell has several states in r²SCAN, and a calculation can end in one that is up to 0.1 eV per atom above the lowest, with another gap and another ranking of the magnetic orders.", "The ground state's moments on uranium are the spins alone, without the orbital moments that spin–orbit coupling brings. The real moments on uranium, and their order, may be quite different, or they may vanish.", "r²SCAN puts the filled 5f levels of uranium too high and the empty ones too low, so the real gap may be much wider than r²SCAN's.", "r²SCAN+rVV10 can choose the wrong magnetic order, or give one to a crystal that really has none."], "caution": "Some of these results are doubtful; see the notes after them.", "values": {"neel_temperature_K": null}, "structure": {"cell": {"a": 4.108, "b": 14.315, "c": 10.503}, "sites": [["Rb", "4c", 0, 0.2587, 0.25], ["Ag", "4c", 0, 0.5461, 0.25], ["U", "4a", 0, 0, 0], ["S", "4c", 0, 0.9408, 0.25], ["S", "8f", 0, 0.376, 0.5401]], "relaxed_in": "r²SCAN+rVV10", "starting_structure": "a measured one from the Crystallography Open Database"}, "ground_state": {"method": "r²SCAN+rVV10", "program": "dft", "energy_above_hull_meV_per_atom": 0, "magnetic_order": "antiferromagnetic"}, "notes_on_the_results": {"notes": ["These values belong to the calculated collinear order, which may well not be the real one, and another order would have others. With no atom moved, an order that alternates from cell to cell lies 65 meV per U lower than the order that the search found.", "The fit is too poor for any of the figures below to be given as a value. Such a misfit comes from couplings of more than two spins, from orbitals that are filled differently in different orders, or from longer couplings than could be fitted.", "They are fitted to E = −Σ J e·e over pairs of unit vectors, so a positive J favours parallel spins. There are 4 couplings, out to 7.4 Å, which take in those of longer bonds. Of the couplings, 3 are too small to tell from none, and taken as none. The fit misses the energies by 11 meV per spin, where those energies span 38 meV per spin. The spins are U 2.0 μB, by the orders' net moments. Spin–orbit coupling is left out, and the functional describes the f moments of U badly, so what follows may be far from the truth.", "The chief couplings in meV, each with the first atom's number of such neighbours: U–U +6.16 (2 at 4.11 Å).", "All of one atom's couplings add up to: U +12.3 meV.", "In the model this order is stable against every small turn, so no spiral, canting or other order lies lower.", "In a classical Monte Carlo (UppASD) it orders at 0.99 K, against 48 K in mean field. Its couplings of over a twentieth of the strongest join the spins only into chains. The Monte Carlo's figure then rests on what little holds the order together, and on the shape of the sample that was simulated, so it isn't given as a value. Whether and where the real crystal orders would also depend on quantum fluctuations and on the anisotropy, which is left out. The Curie–Weiss temperature is +48 K.", "Magnons, by UppASD's linear spin-wave theory without anisotropy: their band is 25 meV wide, and a softer mode lies below the long waves, so no speed is given for them.", "The remaining notes are on the crystal's structure and ground state.", "In its magnetic order, a distortion shifts atoms by up to 0.01 Å, which is averaged out in the structure that is given."]}, "run_times": {"this_property": ["r²SCAN+rVV10 single point, 11 runs (spin-polarised): from 75 s (24 atoms, 36 k-points) to 8.4 min (24 atoms, 32 k-points) on 16 vCPUs (AMD EPYC), summing to 61 min.", "r²SCAN+rVV10 single point (12 atoms, 81 k-points, spin-polarised): 9.5 min on 4 vCPUs (AMD EPYC).", "UppASD, classical Heisenberg Monte Carlo temperature scan with the model's ground state and spin waves (2 spins and 2 couplings per cell, supercells of some thousands of spins): 43 s on 16 vCPUs (AMD EPYC).", "Together these used 17 vCPU-hours."]}}